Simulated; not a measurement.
{"material": "amorphous Nb₀.₆Si₀.₄O₁.₄N₀.₆ on GaN", "family": "amorphous insulators on GaN and silicon carbide", "design": {"channel": "GaN", "host": "Nb", "guest": "Si", "share": 0.4, "nitrogen": 0.3}, "what": "one periodic stack of amorphous Nb₀.₆Si₀.₄O₁.₄N₀.₆ and GaN(0001), with two interfaces", "formula": "Ga120Nb23H18N145O59Si15", "method": "Quenched from the melt with the learned potential PET-MAD, and partly relaxed in r²SCAN with the channel's inner planes held. The barriers use this stack's line-up, HSE06 edges for the channel, and dielectric-dependent PBE0 edges for the vibrating glass. The channel is two mirrored halves, whose backs are capped with hydrogen and face each other across a gap.", "check_against_measurements": {"summary": "Barriers for holes were compared with 18 photoemission values from three groups, mostly of simple oxides on GaN. A change of insulator within one group's values was 0.63 eV off, against 1.03 eV for predicting no change, but among the metal oxides alone it was hardly better than predicting no change. Barriers for electrons failed the same check (1.6 eV off, no better than no change), and oxynitrides, the interface's own dipole and the other properties are unchecked.", "properties": {"barrier for holes": {"bar": "missed, with an error in a change of 0.63 eV, where 0.5 was allowed and predicting no change gives 1.03", "least_change_taken_as_resolved": "0.65 eV"}}, "failed": {"barrier for electrons": "an error in a change of 1.63 eV, against a bar of 0.50 and 1.60 for predicting no change"}}, "known_limit": "Against 12 measured cases on GaN and SiC, ten of this method's conduction edges were within about 0.8 eV, as often high as low. MgO's was about 3 eV too low, and that of an oxide of Al and Ti 1.5 eV too high. So a change in the barrier for electrons between insulators was no better than predicting none.", "caveats": ["By our own rule, a cell is partly crystallised if its cations' strongest Bragg peak is over half a perfect crystal's. Glassy ones have 0.15 to 0.4 of it, and some lie between.", "The hybrid's gaps of these glasses can miss those of real films by about 2 eV either way. Silica's is 9.9 eV against a measured 8.9 (Afanas'ev and Stesmans, 2000), and MgO's barriers on GaN are 2.3 eV for holes and 0.1 for electrons, against a measured 1.2 and 2.8 (Supardan and colleagues, 2019)."], "quench_ps": 14.1, "partly_crystallised": false, "strongest_bragg_peak_of_the_cations": 0.269, "barriers_ev": {"electrons": 0.191, "holes": 0.56}, "r2scan_gap_at_one_k_point_ev": 1.784, "largest_force_left_ev_angstrom": 0.084, "structure_from_learned_potential": {"lattice_angstrom": [[9.567, 5.524, 0.0], [-9.567, 5.524, 0.0], [0.0, 0.0, 46.741]], "sites_fractional": [["Ga", 0.0006, 0.5019, 0.601], ["Ga", 0.1665, 0.8356, 0.6019], ["Ga", 0.0074, 0.0076, 0.5999], ["Ga", 0.1696, 0.3398, 0.5998], ["Ga", 0.336, 0.6775, 0.6031], ["Ga", 0.3369, 0.1706, 0.597], ["Ga", 0.4994, 0.5063, 0.5995], ["Ga", 0.6686, 0.838, 0.5986], ["Ga", 0.5051, 0.007, 0.5994], ["Ga", 0.6682, 0.3398, 0.5992], ["Ga", 0.8386, 0.6759, 0.6011], ["Ga", 0.8342, 0.1692, 0.5973], ["N", 0.1668, 0.6697, 0.5878], ["N", 0.3335, 0.9995, 0.5867], ["N", 0.1717, 0.1755, 0.5853], ["N", 0.3333, 0.5093, 0.5867], ["N", 0.501, 0.8388, 0.5867], ["N", 0.5027, 0.3412, 0.5857], ["N", 0.6696, 0.6697, 0.5861], ["N", 0.8379, 0.003, 0.5861], ["N", 0.6692, 0.1734, 0.5855], ["N", 0.8364, 0.5069, 0.5877], ["N", 0.0047, 0.8385, 0.5864], ["N", 0.0026, 0.3378, 0.5857], ["Ga", 0.1671, 0.6671, 0.5456], ["Ga", 0.3326, 0.9987, 0.5447], ["Ga", 0.1668, 0.1679, 0.5441], ["Ga", 0.3331, 0.5015, 0.545], ["Ga", 0.4993, 0.8332, 0.5448], ["Ga", 0.5006, 0.335, 0.5442], ["Ga", 0.6674, 0.6667, 0.5446], ["Ga", 0.8343, 1.0, 0.5444], ["Ga", 0.6667, 0.1674, 0.544], ["Ga", 0.8343, 0.5014, 0.5452], ["Ga", 0.0009, 0.8337, 0.5449], ["Ga", 0.0011, 0.3346, 0.5443], ["N", 0.0, 0.5, 0.531], ["N", 0.1667, 0.8333, 0.531], ["N", 0.0, 0.0, 0.531], ["N", 0.1667, 0.3333, 0.531], ["N", 0.3333, 0.6667, 0.531], ["N", 0.3333, 0.1667, 0.531], ["N", 0.5, 0.5, 0.531], ["N", 0.6667, 0.8333, 0.531], ["N", 0.5, 0.0, 0.531], ["N", 0.6667, 0.3333, 0.531], ["N", 0.8333, 0.6667, 0.531], ["N", 0.8333, 0.1667, 0.531], ["Ga", 0.0, 0.5, 0.4891], ["Ga", 0.1667, 0.8333, 0.4891], ["Ga", 0.0, 0.0, 0.4891], ["Ga", 0.1667, 0.3333, 0.4891], ["Ga", 0.3333, 0.6667, 0.4891], ["Ga", 0.3333, 0.1667, 0.4891], ["Ga", 0.5, 0.5, 0.4891], ["Ga", 0.6667, 0.8333, 0.4891], ["Ga", 0.5, 0.0, 0.4891], ["Ga", 0.6667, 0.3333, 0.4891], ["Ga", 0.8333, 0.6667, 0.4891], ["Ga", 0.8333, 0.1667, 0.4891], ["N", 0.1667, 0.6667, 0.4754], ["N", 0.3333, 1.0, 0.4754], ["N", 0.1667, 0.1667, 0.4754], ["N", 0.3333, 0.5, 0.4754], ["N", 0.5, 0.8333, 0.4754], ["N", 0.5, 0.3333, 0.4754], ["N", 0.6667, 0.6667, 0.4754], ["N", 0.8333, 1.0, 0.4754], ["N", 0.6667, 0.1667, 0.4754], ["N", 0.8333, 0.5, 0.4754], ["N", 0.0, 0.8333, 0.4754], ["N", 1.0, 0.3333, 0.4754], ["Ga", 0.1667, 0.6667, 0.4336], ["Ga", 0.3333, 1.0, 0.4336], ["Ga", 0.1667, 0.1667, 0.4336], ["Ga", 0.3333, 0.5, 0.4336], ["Ga", 0.5, 0.8333, 0.4336], ["Ga", 0.5, 0.3333, 0.4336], ["Ga", 0.6667, 0.6667, 0.4336], ["Ga", 0.8333, 1.0, 0.4336], ["Ga", 0.6667, 0.1667, 0.4336], ["Ga", 0.8333, 0.5, 0.4336], ["Ga", 0.0, 0.8333, 0.4336], ["Ga", 1.0, 0.3333, 0.4336], ["N", 0.0, 0.5, 0.4199], ["N", 0.1667, 0.8333, 0.4199], ["N", 0.0, 0.0, 0.4199], ["N", 0.1667, 0.3333, 0.4199], ["N", 0.3333, 0.6667, 0.4199], ["N", 0.3333, 0.1667, 0.4199], ["N", 0.5, 0.5, 0.4199], ["N", 0.6667, 0.8333, 0.4199], ["N", 0.5, 0.0, 0.4199], ["N", 0.6667, 0.3333, 0.4199], ["N", 0.8333, 0.6667, 0.4199], ["N", 0.8333, 0.1667, 0.4199], ["Ga", 0.0, 0.5, 0.378], ["Ga", 0.1667, 0.8333, 0.378], ["Ga", 0.0, 0.0, 0.378], ["Ga", 0.1667, 0.3333, 0.378], ["Ga", 0.3333, 0.6667, 0.378], ["Ga", 0.3333, 0.1667, 0.378], ["Ga", 0.5, 0.5, 0.378], ["Ga", 0.6667, 0.8333, 0.378], ["Ga", 0.5, 0.0, 0.378], ["Ga", 0.6667, 0.3333, 0.378], ["Ga", 0.8333, 0.6667, 0.378], ["Ga", 0.8333, 0.1667, 0.378], ["N", 0.1667, 0.6667, 0.3643], ["N", 0.3333, 1.0, 0.3643], ["N", 0.1667, 0.1667, 0.3643], ["N", 0.3333, 0.5, 0.3643], ["N", 0.5, 0.8333, 0.3643], ["N", 0.5, 0.3333, 0.3643], ["N", 0.6667, 0.6667, 0.3643], ["N", 0.8333, 1.0, 0.3643], ["N", 0.6667, 0.1667, 0.3643], ["N", 0.8333, 0.5, 0.3643], ["N", 0.0, 0.8333, 0.3643], ["N", 1.0, 0.3333, 0.3643], ["H", 0.3333, 1.0, 0.3425], ["H", 0.1667, 0.1667, 0.3425], ["H", 0.3333, 0.5, 0.3425], ["H", 0.5, 0.8333, 0.3425], ["H", 0.6667, 0.6667, 0.3425], ["H", 0.6667, 0.1667, 0.3425], ["H", 0.8333, 0.5, 0.3425], ["H", 0.0, 0.8333, 0.3425], ["H", 1.0, 0.3333, 0.3425], ["Ga", 0.9994, 0.4918, 0.0005], ["Ga", 0.1694, 0.8395, 0.9974], ["Ga", 0.9982, 0.9996, 0.9997], ["Ga", 0.1645, 0.332, 0.9994], ["Ga", 0.3333, 0.6676, 0.0], ["Ga", 0.3305, 0.17, 0.0043], ["Ga", 0.4993, 0.5029, 0.9975], ["Ga", 0.6708, 0.8361, 0.999], ["Ga", 0.4972, 0.0, 0.0029], ["Ga", 0.664, 0.3294, 0.003], ["Ga", 0.8342, 0.6588, 0.998], ["Ga", 0.8241, 0.1565, 0.0008], ["N", 0.1633, 0.6661, 0.0113], ["N", 0.331, 0.9994, 0.0154], ["N", 0.1617, 0.1675, 0.0148], ["N", 0.3324, 0.4999, 0.0133], ["N", 0.5006, 0.8343, 0.0138], ["N", 0.5023, 0.3399, 0.0137], ["N", 0.6701, 0.6653, 0.0121], ["N", 0.8319, 0.9964, 0.0154], ["N", 0.662, 0.1652, 0.0159], ["N", 0.8346, 0.4948, 0.0142], ["N", 0.9988, 0.8292, 0.0118], ["N", 0.9944, 0.3259, 0.0137], ["Ga", 0.1665, 0.6673, 0.0547], ["Ga", 0.3327, 0.9991, 0.0564], ["Ga", 0.1646, 0.1667, 0.056], ["Ga", 0.3336, 0.4997, 0.055], ["Ga", 0.501, 0.8335, 0.0556], ["Ga", 0.5008, 0.3355, 0.0559], ["Ga", 0.6674, 0.6665, 0.0544], ["Ga", 0.833, 0.9991, 0.056], ["Ga", 0.6666, 0.1664, 0.0568], ["Ga", 0.8341, 0.5001, 0.0558], ["Ga", 0.9999, 0.8328, 0.0544], ["Ga", 0.9993, 0.3319, 0.0555], ["N", 0.0, 0.5, 0.0693], ["N", 0.1667, 0.8333, 0.0693], ["N", 0.0, 0.0, 0.0693], ["N", 0.1667, 0.3333, 0.0693], ["N", 0.3333, 0.6667, 0.0693], ["N", 0.3333, 0.1667, 0.0693], ["N", 0.5, 0.5, 0.0693], ["N", 0.6667, 0.8333, 0.0693], ["N", 0.5, 0.0, 0.0693], ["N", 0.6667, 0.3333, 0.0693], ["N", 0.8333, 0.6667, 0.0693], ["N", 0.8333, 0.1667, 0.0693], ["Ga", 0.0, 0.5, 0.1111], ["Ga", 0.1667, 0.8333, 0.1111], ["Ga", 0.0, 0.0, 0.1111], ["Ga", 0.1667, 0.3333, 0.1111], ["Ga", 0.3333, 0.6667, 0.1111], ["Ga", 0.3333, 0.1667, 0.1111], ["Ga", 0.5, 0.5, 0.1111], ["Ga", 0.6667, 0.8333, 0.1111], ["Ga", 0.5, 0.0, 0.1111], ["Ga", 0.6667, 0.3333, 0.1111], ["Ga", 0.8333, 0.6667, 0.1111], ["Ga", 0.8333, 0.1667, 0.1111], ["N", 0.1667, 0.6667, 0.1248], ["N", 0.3333, 1.0, 0.1248], ["N", 0.1667, 0.1667, 0.1248], ["N", 0.3333, 0.5, 0.1248], ["N", 0.5, 0.8333, 0.1248], ["N", 0.5, 0.3333, 0.1248], ["N", 0.6667, 0.6667, 0.1248], ["N", 0.8333, 1.0, 0.1248], ["N", 0.6667, 0.1667, 0.1248], ["N", 0.8333, 0.5, 0.1248], ["N", 0.0, 0.8333, 0.1248], ["N", 1.0, 0.3333, 0.1248], ["Ga", 0.1667, 0.6667, 0.1667], ["Ga", 0.3333, 1.0, 0.1667], ["Ga", 0.1667, 0.1667, 0.1667], ["Ga", 0.3333, 0.5, 0.1667], ["Ga", 0.5, 0.8333, 0.1667], ["Ga", 0.5, 0.3333, 0.1667], ["Ga", 0.6667, 0.6667, 0.1667], ["Ga", 0.8333, 1.0, 0.1667], ["Ga", 0.6667, 0.1667, 0.1667], ["Ga", 0.8333, 0.5, 0.1667], ["Ga", 0.0, 0.8333, 0.1667], ["Ga", 1.0, 0.3333, 0.1667], ["N", 0.0, 0.5, 0.1804], ["N", 0.1667, 0.8333, 0.1804], ["N", 0.0, 0.0, 0.1804], ["N", 0.1667, 0.3333, 0.1804], ["N", 0.3333, 0.6667, 0.1804], ["N", 0.3333, 0.1667, 0.1804], ["N", 0.5, 0.5, 0.1804], ["N", 0.6667, 0.8333, 0.1804], ["N", 0.5, 0.0, 0.1804], ["N", 0.6667, 0.3333, 0.1804], ["N", 0.8333, 0.6667, 0.1804], ["N", 0.8333, 0.1667, 0.1804], ["Ga", 0.0, 0.5, 0.2223], ["Ga", 0.1667, 0.8333, 0.2223], ["Ga", 0.0, 0.0, 0.2223], ["Ga", 0.1667, 0.3333, 0.2223], ["Ga", 0.3333, 0.6667, 0.2223], ["Ga", 0.3333, 0.1667, 0.2223], ["Ga", 0.5, 0.5, 0.2223], ["Ga", 0.6667, 0.8333, 0.2223], ["Ga", 0.5, 0.0, 0.2223], ["Ga", 0.6667, 0.3333, 0.2223], ["Ga", 0.8333, 0.6667, 0.2223], ["Ga", 0.8333, 0.1667, 0.2223], ["N", 0.1667, 0.6667, 0.236], ["N", 0.3333, 1.0, 0.236], ["N", 0.1667, 0.1667, 0.236], ["N", 0.3333, 0.5, 0.236], ["N", 0.5, 0.8333, 0.236], ["N", 0.5, 0.3333, 0.236], ["N", 0.6667, 0.6667, 0.236], ["N", 0.8333, 1.0, 0.236], ["N", 0.6667, 0.1667, 0.236], ["N", 0.8333, 0.5, 0.236], ["N", 0.0, 0.8333, 0.236], ["N", 1.0, 0.3333, 0.236], ["H", 0.3333, 1.0, 0.2578], ["H", 0.1667, 0.1667, 0.2578], ["H", 0.3333, 0.5, 0.2578], ["H", 0.5, 0.8333, 0.2578], ["H", 0.6667, 0.6667, 0.2578], ["H", 0.6667, 0.1667, 0.2578], ["H", 0.8333, 0.5, 0.2578], ["H", 0.0, 0.8333, 0.2578], ["H", 1.0, 0.3333, 0.2578], ["O", 0.8636, 0.4604, 0.7858], ["N", 0.6603, 0.829, 0.9583], ["N", 0.7014, 0.7619, 0.7431], ["O", 0.3521, 0.9357, 0.6822], ["Si", 0.3557, 0.1916, 0.8931], ["N", 0.0837, 0.0607, 0.8341], ["Si", 0.2611, 0.7857, 0.6642], ["Nb", 0.7798, 0.9364, 0.7185], ["O", 0.5901, 0.0395, 0.8028], ["O", 0.9179, 0.3437, 0.8711], ["O", 0.4863, 0.051, 0.9622], ["N", 0.1241, 0.0631, 0.6895], ["N", 0.1173, 0.7362, 0.8101], ["O", 0.927, 0.0779, 0.7364], ["Si", 0.184, 0.0476, 0.86], ["O", 0.9505, 0.2103, 0.924], ["Nb", 0.0597, 0.5709, 0.7847], ["Si", 0.272, 0.3319, 0.7248], ["N", 0.6736, 0.2676, 0.6958], ["N", 0.0621, 0.03, 0.6387], ["O", 0.3797, 0.1089, 0.9187], ["O", 0.6952, 0.4588, 0.7377], ["O", 0.0762, 0.9713, 0.7791], ["Nb", 0.7337, 0.2804, 0.8828], ["Si", 0.3346, 0.0489, 0.9509], ["O", 0.1124, 0.8737, 0.8565], ["O", 0.852, 0.7585, 0.8101], ["Si", 0.5614, 0.4636, 0.8703], ["Nb", 0.2199, 0.1905, 0.6605], ["O", 0.4612, 0.2914, 0.7757], ["O", 0.6134, 0.2831, 0.814], ["N", 0.8242, 0.8554, 0.6861], ["O", 0.1844, 0.6699, 0.6897], ["Si", 0.9838, 0.2524, 0.7203], ["N", 0.5055, 0.6609, 0.6921], ["O", 0.3272, 0.1742, 0.9659], ["Si", 0.698, 0.1822, 0.7244], ["O", 0.127, 0.4581, 0.9097], ["O", 0.6601, 0.827, 0.6376], ["Nb", 0.5791, 0.5884, 0.7192], ["Si", 0.6788, 0.7941, 0.8841], ["O", 0.3575, 0.6969, 0.961], ["N", 0.3676, 0.1247, 0.86], ["O", 0.4125, 0.4585, 0.7395], ["O", 0.3242, 0.8668, 0.8917], ["O", 0.0881, 0.8367, 0.6997], ["O", 0.4459, 0.362, 0.8944], ["Nb", 0.3602, 0.5514, 0.663], ["N", 0.2434, 0.2816, 0.795], ["N", 0.4846, 0.6221, 0.7929], ["N", 0.5334, 0.7861, 0.901], ["O", 0.0414, 0.4128, 0.6981], ["Si", 0.7353, 0.4454, 0.704], ["N", 0.1541, 0.5985, 0.8618], ["Nb", 0.4388, 0.4345, 0.8002], ["O", 0.6226, 0.199, 0.7531], ["Si", 0.0888, 0.4364, 0.8757], ["Si", 0.6478, 0.1457, 0.948], ["O", 0.8123, 0.8843, 0.9044], ["O", 0.4206, 0.8757, 0.8436], ["O", 0.6411, 0.3316, 0.6388], ["Si", 0.0528, 0.3604, 0.9379], ["O", 0.1597, 0.3676, 0.9614], ["O", 0.3585, 0.1749, 0.6365], ["O", 0.287, 0.3655, 0.6902], ["Nb", 0.2218, 0.7724, 0.8499], ["O", 0.6629, 0.3954, 0.8678], ["O", 0.8609, 0.2701, 0.7354], ["O", 0.291, 0.9802, 0.7477], ["O", 0.3223, 0.0336, 0.8059], ["N", 0.6339, 0.1223, 0.9116], ["N", 0.7572, 0.1055, 0.9636], ["N", 0.9677, 0.0049, 0.9608], ["N", 0.6586, 0.532, 0.689], ["O", 0.904, 0.5432, 0.7011], ["O", 0.2139, 0.8945, 0.9594], ["O", 0.1478, 0.3503, 0.857], ["Nb", 0.2539, 0.0099, 0.7093], ["O", 0.8112, 0.4246, 0.914], ["Nb", 0.0387, 0.8706, 0.8127], ["O", 0.6945, 0.887, 0.8556], ["O", 0.1839, 0.1227, 0.8904], ["Nb", 0.8447, 0.0114, 0.9381], ["Nb", 0.4888, 0.1051, 0.8272], ["O", 0.4796, 0.4416, 0.8398], ["Nb", 0.272, 0.1207, 0.7708], ["N", 0.3295, 0.6965, 0.6446], ["Nb", 0.0927, 0.2371, 0.8233], ["Nb", 0.6767, 0.722, 0.785], ["Nb", 0.9889, 0.3137, 0.6571], ["Nb", 0.6849, 0.6996, 0.6591], ["O", 0.1168, 0.4633, 0.7997], ["N", 0.6388, 0.1125, 0.8572], ["N", 0.8506, 0.7172, 0.6417], ["Si", 0.0547, 0.5616, 0.7091], ["O", 0.9895, 0.4682, 0.6405], ["O", 0.9372, 0.1723, 0.6892], ["O", 0.158, 0.8182, 0.6431], ["N", 0.2599, 0.1793, 0.7341], ["O", 0.3877, 0.1845, 0.6865], ["O", 0.6495, 0.5253, 0.7882], ["O", 0.1338, 0.3299, 0.7366], ["Nb", 0.5072, 0.9373, 0.8851], ["Nb", 0.53, 0.1811, 0.6613], ["O", 0.6629, 0.0219, 0.717], ["O", 0.8409, 0.5946, 0.9607], ["Nb", 0.5004, 0.6912, 0.9417], ["O", 0.8449, 0.1767, 0.6367], ["N", 0.1677, 0.3399, 0.6423], ["Si", 0.8311, 0.4581, 0.9471], ["N", 0.4867, 0.5377, 0.6399], ["O", 0.6409, 0.6297, 0.8787], ["O", 0.0882, 0.5915, 0.7432], ["O", 0.7258, 0.8998, 0.7971], ["O", 0.9701, 0.4416, 0.9571], ["Nb", 0.6696, 0.3621, 0.7753], ["O", 0.5249, 0.0429, 0.6386], ["Nb", 0.7243, 0.028, 0.8252], ["O", 0.6897, 0.3121, 0.9608], ["O", 0.4945, 0.5325, 0.9585], ["N", 0.9014, 0.1741, 0.8167], ["Nb", 0.9998, 0.877, 0.6668]]}, "structure_after_r2scan": {"lattice_angstrom": [[9.567, 5.524, 0.0], [-9.567, 5.524, 0.0], [0.0, 0.0, 46.741]], "sites_fractional": [["Ga", 0.9998, 0.4994, 0.6014], ["Ga", 0.1656, 0.8327, 0.6021], ["Ga", 0.0062, 0.0049, 0.6002], ["Ga", 0.1687, 0.3374, 0.6004], ["Ga", 0.3346, 0.6751, 0.6033], ["Ga", 0.3363, 0.1697, 0.5974], ["Ga", 0.4988, 0.5045, 0.5998], ["Ga", 0.6672, 0.8355, 0.5989], ["Ga", 0.5039, 0.0053, 0.5996], ["Ga", 0.6671, 0.3377, 0.5993], ["Ga", 0.8375, 0.6737, 0.6012], ["Ga", 0.8337, 0.1674, 0.5977], ["N", 0.1656, 0.6674, 0.5878], ["N", 0.3325, 0.9984, 0.5869], ["N", 0.1709, 0.1734, 0.5856], ["N", 0.3326, 0.5074, 0.587], ["N", 0.5002, 0.8374, 0.5868], ["N", 0.5021, 0.3396, 0.5857], ["N", 0.6687, 0.6678, 0.5861], ["N", 0.8366, 0.0008, 0.5863], ["N", 0.6684, 0.1716, 0.5857], ["N", 0.8357, 0.5046, 0.5878], ["N", 0.0042, 0.8365, 0.5865], ["N", 0.002, 0.3358, 0.5858], ["Ga", 0.1668, 0.6667, 0.5457], ["Ga", 0.3325, 0.9986, 0.5449], ["Ga", 0.1668, 0.1679, 0.5443], ["Ga", 0.3329, 0.5013, 0.5452], ["Ga", 0.4992, 0.8331, 0.545], ["Ga", 0.5006, 0.3349, 0.5443], ["Ga", 0.6672, 0.6663, 0.5447], ["Ga", 0.8341, 0.9997, 0.5446], ["Ga", 0.6666, 0.1672, 0.5442], ["Ga", 0.8343, 0.5012, 0.5453], ["Ga", 0.0008, 0.8335, 0.545], ["Ga", 0.0011, 0.3344, 0.5445], ["N", 0.0, 0.5, 0.531], ["N", 0.1667, 0.8333, 0.531], ["N", 0.0, 0.0, 0.531], ["N", 0.1667, 0.3333, 0.531], ["N", 0.3333, 0.6667, 0.531], ["N", 0.3333, 0.1667, 0.531], ["N", 0.5, 0.5, 0.531], ["N", 0.6667, 0.8333, 0.531], ["N", 0.5, 0.0, 0.531], ["N", 0.6667, 0.3333, 0.531], ["N", 0.8333, 0.6667, 0.531], ["N", 0.8333, 0.1667, 0.531], ["Ga", 0.0, 0.5, 0.4891], ["Ga", 0.1667, 0.8333, 0.4891], ["Ga", 0.0, 0.0, 0.4891], ["Ga", 0.1667, 0.3333, 0.4891], ["Ga", 0.3333, 0.6667, 0.4891], ["Ga", 0.3333, 0.1667, 0.4891], ["Ga", 0.5, 0.5, 0.4891], ["Ga", 0.6667, 0.8333, 0.4891], ["Ga", 0.5, 0.0, 0.4891], ["Ga", 0.6667, 0.3333, 0.4891], ["Ga", 0.8333, 0.6667, 0.4891], ["Ga", 0.8333, 0.1667, 0.4891], ["N", 0.1667, 0.6667, 0.4754], ["N", 0.3333, 1.0, 0.4754], ["N", 0.1667, 0.1667, 0.4754], ["N", 0.3333, 0.5, 0.4754], ["N", 0.5, 0.8333, 0.4754], ["N", 0.5, 0.3333, 0.4754], ["N", 0.6667, 0.6667, 0.4754], ["N", 0.8333, 1.0, 0.4754], ["N", 0.6667, 0.1667, 0.4754], ["N", 0.8333, 0.5, 0.4754], ["N", 0.0, 0.8333, 0.4754], ["N", 1.0, 0.3333, 0.4754], ["Ga", 0.1667, 0.6667, 0.4336], ["Ga", 0.3333, 1.0, 0.4336], ["Ga", 0.1667, 0.1667, 0.4336], ["Ga", 0.3333, 0.5, 0.4336], ["Ga", 0.5, 0.8333, 0.4336], ["Ga", 0.5, 0.3333, 0.4336], ["Ga", 0.6667, 0.6667, 0.4336], ["Ga", 0.8333, 1.0, 0.4336], ["Ga", 0.6667, 0.1667, 0.4336], ["Ga", 0.8333, 0.5, 0.4336], ["Ga", 0.0, 0.8333, 0.4336], ["Ga", 1.0, 0.3333, 0.4336], ["N", 0.0, 0.5, 0.4199], ["N", 0.1667, 0.8333, 0.4199], ["N", 0.0, 0.0, 0.4199], ["N", 0.1667, 0.3333, 0.4199], ["N", 0.3333, 0.6667, 0.4199], ["N", 0.3333, 0.1667, 0.4199], ["N", 0.5, 0.5, 0.4199], ["N", 0.6667, 0.8333, 0.4199], ["N", 0.5, 0.0, 0.4199], ["N", 0.6667, 0.3333, 0.4199], ["N", 0.8333, 0.6667, 0.4199], ["N", 0.8333, 0.1667, 0.4199], ["Ga", 0.0, 0.5, 0.378], ["Ga", 0.1667, 0.8333, 0.378], ["Ga", 0.0, 0.0, 0.378], ["Ga", 0.1667, 0.3333, 0.378], ["Ga", 0.3333, 0.6667, 0.378], ["Ga", 0.3333, 0.1667, 0.378], ["Ga", 0.5, 0.5, 0.378], ["Ga", 0.6667, 0.8333, 0.378], ["Ga", 0.5, 0.0, 0.378], ["Ga", 0.6667, 0.3333, 0.378], ["Ga", 0.8333, 0.6667, 0.378], ["Ga", 0.8333, 0.1667, 0.378], ["N", 0.1667, 0.6667, 0.3643], ["N", 0.3333, 1.0, 0.3643], ["N", 0.1667, 0.1667, 0.3643], ["N", 0.3333, 0.5, 0.3643], ["N", 0.5, 0.8333, 0.3643], ["N", 0.5, 0.3333, 0.3643], ["N", 0.6667, 0.6667, 0.3643], ["N", 0.8333, 1.0, 0.3643], ["N", 0.6667, 0.1667, 0.3643], ["N", 0.8333, 0.5, 0.3643], ["N", 0.0, 0.8333, 0.3643], ["N", 1.0, 0.3333, 0.3643], ["H", 0.3333, 1.0, 0.3425], ["H", 0.1667, 0.1667, 0.3425], ["H", 0.3333, 0.5, 0.3425], ["H", 0.5, 0.8333, 0.3425], ["H", 0.6667, 0.6667, 0.3425], ["H", 0.6667, 0.1667, 0.3425], ["H", 0.8333, 0.5, 0.3425], ["H", 0.0, 0.8333, 0.3425], ["H", 1.0, 0.3333, 0.3425], ["Ga", 0.9993, 0.4899, 0.0003], ["Ga", 0.1695, 0.8376, 0.9976], ["Ga", 0.998, 0.9979, 0.9993], ["Ga", 0.1643, 0.3308, 0.9994], ["Ga", 0.3337, 0.666, 0.9999], ["Ga", 0.3306, 0.1684, 0.0038], ["Ga", 0.4996, 0.5015, 0.9976], ["Ga", 0.6701, 0.8338, 0.9991], ["Ga", 0.4976, 0.9987, 0.0029], ["Ga", 0.6641, 0.3274, 0.0027], ["Ga", 0.8342, 0.6562, 0.9976], ["Ga", 0.8239, 0.1542, 0.0006], ["N", 0.1634, 0.6643, 0.0113], ["N", 0.3314, 0.9983, 0.0154], ["N", 0.162, 0.1658, 0.0145], ["N", 0.3325, 0.4985, 0.0133], ["N", 0.5004, 0.8327, 0.0138], ["N", 0.5026, 0.3381, 0.0135], ["N", 0.6707, 0.6635, 0.0121], ["N", 0.8322, 0.9946, 0.0153], ["N", 0.6622, 0.1637, 0.0158], ["N", 0.8345, 0.4926, 0.014], ["N", 0.9986, 0.8273, 0.0116], ["N", 0.9946, 0.3247, 0.0137], ["Ga", 0.1664, 0.667, 0.0546], ["Ga", 0.3327, 0.9991, 0.0563], ["Ga", 0.1646, 0.1665, 0.0558], ["Ga", 0.3335, 0.4995, 0.055], ["Ga", 0.5008, 0.8333, 0.0555], ["Ga", 0.5008, 0.3354, 0.0556], ["Ga", 0.6676, 0.6663, 0.0543], ["Ga", 0.8331, 0.999, 0.0559], ["Ga", 0.6666, 0.1663, 0.0567], ["Ga", 0.834, 0.4999, 0.0557], ["Ga", 0.9996, 0.8324, 0.0542], ["Ga", 0.9992, 0.3318, 0.0554], ["N", 0.0, 0.5, 0.0693], ["N", 0.1667, 0.8333, 0.0693], ["N", 0.0, 0.0, 0.0693], ["N", 0.1667, 0.3333, 0.0693], ["N", 0.3333, 0.6667, 0.0693], ["N", 0.3333, 0.1667, 0.0693], ["N", 0.5, 0.5, 0.0693], ["N", 0.6667, 0.8333, 0.0693], ["N", 0.5, 0.0, 0.0693], ["N", 0.6667, 0.3333, 0.0693], ["N", 0.8333, 0.6667, 0.0693], ["N", 0.8333, 0.1667, 0.0693], ["Ga", 0.0, 0.5, 0.1111], ["Ga", 0.1667, 0.8333, 0.1111], ["Ga", 0.0, 0.0, 0.1111], ["Ga", 0.1667, 0.3333, 0.1111], ["Ga", 0.3333, 0.6667, 0.1111], ["Ga", 0.3333, 0.1667, 0.1111], ["Ga", 0.5, 0.5, 0.1111], ["Ga", 0.6667, 0.8333, 0.1111], ["Ga", 0.5, 0.0, 0.1111], ["Ga", 0.6667, 0.3333, 0.1111], ["Ga", 0.8333, 0.6667, 0.1111], ["Ga", 0.8333, 0.1667, 0.1111], ["N", 0.1667, 0.6667, 0.1248], ["N", 0.3333, 1.0, 0.1248], ["N", 0.1667, 0.1667, 0.1248], ["N", 0.3333, 0.5, 0.1248], ["N", 0.5, 0.8333, 0.1248], ["N", 0.5, 0.3333, 0.1248], ["N", 0.6667, 0.6667, 0.1248], ["N", 0.8333, 1.0, 0.1248], ["N", 0.6667, 0.1667, 0.1248], ["N", 0.8333, 0.5, 0.1248], ["N", 0.0, 0.8333, 0.1248], ["N", 1.0, 0.3333, 0.1248], ["Ga", 0.1667, 0.6667, 0.1667], ["Ga", 0.3333, 1.0, 0.1667], ["Ga", 0.1667, 0.1667, 0.1667], ["Ga", 0.3333, 0.5, 0.1667], ["Ga", 0.5, 0.8333, 0.1667], ["Ga", 0.5, 0.3333, 0.1667], ["Ga", 0.6667, 0.6667, 0.1667], ["Ga", 0.8333, 1.0, 0.1667], ["Ga", 0.6667, 0.1667, 0.1667], ["Ga", 0.8333, 0.5, 0.1667], ["Ga", 0.0, 0.8333, 0.1667], ["Ga", 1.0, 0.3333, 0.1667], ["N", 0.0, 0.5, 0.1804], ["N", 0.1667, 0.8333, 0.1804], ["N", 0.0, 0.0, 0.1804], ["N", 0.1667, 0.3333, 0.1804], ["N", 0.3333, 0.6667, 0.1804], ["N", 0.3333, 0.1667, 0.1804], ["N", 0.5, 0.5, 0.1804], ["N", 0.6667, 0.8333, 0.1804], ["N", 0.5, 0.0, 0.1804], ["N", 0.6667, 0.3333, 0.1804], ["N", 0.8333, 0.6667, 0.1804], ["N", 0.8333, 0.1667, 0.1804], ["Ga", 0.0, 0.5, 0.2223], ["Ga", 0.1667, 0.8333, 0.2223], ["Ga", 0.0, 0.0, 0.2223], ["Ga", 0.1667, 0.3333, 0.2223], ["Ga", 0.3333, 0.6667, 0.2223], ["Ga", 0.3333, 0.1667, 0.2223], ["Ga", 0.5, 0.5, 0.2223], ["Ga", 0.6667, 0.8333, 0.2223], ["Ga", 0.5, 0.0, 0.2223], ["Ga", 0.6667, 0.3333, 0.2223], ["Ga", 0.8333, 0.6667, 0.2223], ["Ga", 0.8333, 0.1667, 0.2223], ["N", 0.1667, 0.6667, 0.236], ["N", 0.3333, 1.0, 0.236], ["N", 0.1667, 0.1667, 0.236], ["N", 0.3333, 0.5, 0.236], ["N", 0.5, 0.8333, 0.236], ["N", 0.5, 0.3333, 0.236], ["N", 0.6667, 0.6667, 0.236], ["N", 0.8333, 1.0, 0.236], ["N", 0.6667, 0.1667, 0.236], ["N", 0.8333, 0.5, 0.236], ["N", 0.0, 0.8333, 0.236], ["N", 1.0, 0.3333, 0.236], ["H", 0.3333, 1.0, 0.2578], ["H", 0.1667, 0.1667, 0.2578], ["H", 0.3333, 0.5, 0.2578], ["H", 0.5, 0.8333, 0.2578], ["H", 0.6667, 0.6667, 0.2578], ["H", 0.6667, 0.1667, 0.2578], ["H", 0.8333, 0.5, 0.2578], ["H", 0.0, 0.8333, 0.2578], ["H", 1.0, 0.3333, 0.2578], ["O", 0.8562, 0.4433, 0.7845], ["N", 0.6602, 0.8246, 0.9586], ["N", 0.6921, 0.7441, 0.7429], ["O", 0.3453, 0.9185, 0.6835], ["Si", 0.352, 0.1793, 0.8928], ["N", 0.08, 0.046, 0.8343], ["Si", 0.2547, 0.773, 0.6645], ["Nb", 0.7662, 0.9172, 0.7191], ["O", 0.5844, 0.0245, 0.803], ["O", 0.9187, 0.3399, 0.8704], ["O", 0.4871, 0.0459, 0.9622], ["N", 0.12, 0.0515, 0.6905], ["N", 0.1079, 0.7185, 0.8107], ["O", 0.9158, 0.0602, 0.7358], ["Si", 0.1794, 0.0328, 0.8602], ["O", 0.9452, 0.2019, 0.9239], ["Nb", 0.0535, 0.5544, 0.7851], ["Si", 0.2652, 0.3152, 0.7258], ["N", 0.6687, 0.2564, 0.6957], ["N", 0.0595, 0.0218, 0.6389], ["O", 0.378, 0.0983, 0.9184], ["O", 0.6802, 0.4423, 0.7374], ["O", 0.0686, 0.9511, 0.7796], ["Nb", 0.7338, 0.2719, 0.8821], ["Si", 0.3358, 0.0433, 0.9508], ["O", 0.1072, 0.8592, 0.8572], ["O", 0.8427, 0.7429, 0.8112], ["Si", 0.5568, 0.4509, 0.8698], ["Nb", 0.2147, 0.1797, 0.6616], ["O", 0.4525, 0.2735, 0.7762], ["O", 0.609, 0.2692, 0.8138], ["N", 0.8183, 0.8438, 0.6863], ["O", 0.1744, 0.6548, 0.6893], ["Si", 0.9761, 0.2347, 0.7203], ["N", 0.498, 0.647, 0.6929], ["O", 0.3298, 0.17, 0.9655], ["Si", 0.6912, 0.1684, 0.7242], ["O", 0.1259, 0.4477, 0.9096], ["O", 0.6545, 0.8126, 0.6375], ["Nb", 0.5694, 0.5718, 0.7195], ["Si", 0.676, 0.7822, 0.8838], ["O", 0.3571, 0.6894, 0.9608], ["N", 0.3632, 0.111, 0.8599], ["O", 0.4041, 0.4423, 0.7408], ["O", 0.3222, 0.8556, 0.8921], ["O", 0.0805, 0.8233, 0.6996], ["O", 0.4414, 0.35, 0.8939], ["Nb", 0.3555, 0.54, 0.6631], ["N", 0.237, 0.2666, 0.795], ["N", 0.4811, 0.6114, 0.7939], ["N", 0.5328, 0.7777, 0.9007], ["O", 0.0365, 0.4005, 0.6987], ["Si", 0.7282, 0.4337, 0.7042], ["N", 0.1617, 0.5888, 0.8617], ["Nb", 0.433, 0.4216, 0.7997], ["O", 0.6157, 0.1847, 0.7529], ["Si", 0.0891, 0.4264, 0.8755], ["Si", 0.6485, 0.14, 0.9476], ["O", 0.8082, 0.8708, 0.9046], ["O", 0.4185, 0.866, 0.8438], ["O", 0.6402, 0.3272, 0.6388], ["Si", 0.0495, 0.352, 0.9377], ["O", 0.1559, 0.3575, 0.9612], ["O", 0.3591, 0.1798, 0.6368], ["O", 0.2826, 0.3519, 0.6911], ["Nb", 0.2206, 0.7615, 0.8502], ["O", 0.6608, 0.3854, 0.8675], ["O", 0.8537, 0.254, 0.735], ["O", 0.2845, 0.9636, 0.7481], ["O", 0.3169, 0.0173, 0.8063], ["N", 0.6328, 0.115, 0.9114], ["N", 0.757, 0.0994, 0.9635], ["N", 0.9672, 0.998, 0.9603], ["N", 0.6535, 0.52, 0.6885], ["O", 0.8974, 0.5294, 0.7028], ["O", 0.2148, 0.8897, 0.9597], ["O", 0.1447, 0.3357, 0.8574], ["Nb", 0.2498, 0.9943, 0.7099], ["O", 0.809, 0.4143, 0.9136], ["Nb", 0.0306, 0.8534, 0.8136], ["O", 0.6947, 0.873, 0.8549], ["O", 0.1802, 0.1093, 0.8904], ["Nb", 0.8429, 0.0021, 0.9378], ["Nb", 0.4849, 0.0904, 0.827], ["O", 0.4753, 0.4269, 0.8392], ["Nb", 0.2643, 0.1038, 0.7717], ["N", 0.3246, 0.6861, 0.6446], ["Nb", 0.0879, 0.2232, 0.8237], ["Nb", 0.6721, 0.7101, 0.7855], ["Nb", 0.987, 0.3082, 0.6577], ["Nb", 0.6838, 0.6891, 0.6596], ["O", 0.1095, 0.4465, 0.8003], ["N", 0.6376, 0.1007, 0.8572], ["N", 0.8472, 0.7066, 0.6419], ["Si", 0.0494, 0.5488, 0.7099], ["O", 0.9889, 0.4629, 0.6406], ["O", 0.9367, 0.1622, 0.6884], ["O", 0.1559, 0.8101, 0.6429], ["N", 0.254, 0.1621, 0.7345], ["O", 0.3819, 0.1685, 0.687], ["O", 0.6424, 0.5117, 0.7875], ["O", 0.1248, 0.3104, 0.7369], ["Nb", 0.5055, 0.9296, 0.8856], ["Nb", 0.528, 0.1773, 0.6613], ["O", 0.6539, 0.0077, 0.7167], ["O", 0.8393, 0.5874, 0.9604], ["Nb", 0.5014, 0.6864, 0.9416], ["O", 0.8434, 0.1709, 0.6369], ["N", 0.1656, 0.3337, 0.6426], ["Si", 0.8296, 0.4511, 0.9466], ["N", 0.4812, 0.5254, 0.6403], ["O", 0.6352, 0.617, 0.8782], ["O", 0.0877, 0.5795, 0.7437], ["O", 0.7233, 0.8905, 0.7959], ["O", 0.9691, 0.4356, 0.9568], ["Nb", 0.6621, 0.3479, 0.7751], ["O", 0.5162, 0.0357, 0.639], ["Nb", 0.72, 0.013, 0.8252], ["O", 0.6894, 0.3058, 0.9607], ["O", 0.4955, 0.5279, 0.9584], ["N", 0.8975, 0.1599, 0.817], ["Nb", 0.9956, 0.8693, 0.6673]]}, "definitions": "The barrier for holes is the channel's valence edge less the insulator's, and that for electrons is the insulator's conduction edge less the channel's. By our own rule, the glass's valence edge passes over one filled level for every 20 anions, which in oxides usually puts it 0.2 to 0.7 eV under the highest, and with nitrogen can put it further. Its conduction edge passes over up to as many empty levels that are spread over fewer than ten atoms.", "run_times": ["r²SCAN and HSE06 on the channel's crystal (4 atoms): 11 s on 16 vCPUs (Intel Xeon).", "melt, quench and vibrations of the glass with PET-MAD, 6 runs (105 atoms): 771 to 2,926 s each on 4 vCPUs (AMD EPYC, Intel Xeon).", "r²SCAN relaxation of the glass in the DFT code, 6 runs (105 atoms): 146 to 592 s each on 16 vCPUs (AMD EPYC, Intel Xeon).", "levels of the glass in the DFT code, once with HSE06 and twice with dielectric-dependent PBE0, 6 runs (105 atoms): 245 to 560 s each on 16 vCPUs (AMD EPYC, Intel Xeon).", "melt and quench of the insulator on the channel with PET-MAD, 10 runs (290 atoms): 777 to 7,486 s each on 16 vCPUs (AMD EPYC, Intel Xeon).", "r²SCAN relaxation of the stack in the DFT code, 10 runs (380 atoms): 376 to 1,000 s each on 16 vCPUs (AMD EPYC, Intel Xeon)."]}